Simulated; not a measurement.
{"formula": "CsCePdCl6", "space_group": "C2", "property": "band gap", "method": {"name": "HSE06, without phonons or spin–orbit coupling", "program": "dft", "known_error": "We have no test on such magnets, and in our tests on 44 magnetic insulators of 3d metals HSE06 missed the measured gap by 0.7 eV on average."}, "notes": ["Whether the gap is direct is judged in the zone of the magnetic cell, which is twice as large as the crystal's primitive cell and folds its bands.", "The remaining notes are on the crystal's structure and ground state.", "r²SCAN+U can choose the wrong magnetic order, or give one to a crystal that really has none."], "values": {"band_gap_eV": 2.77, "gap_type": "direct", "least_direct_gap_eV": 2.77, "sizes_of_the_largest_moments_within_atomic_spheres_μB": {"Ce": 0.98}}, "structure": {"cell": {"a": 7.118, "b": 10.46, "c": 8.386, "beta": 100.15}, "sites": [["Cs", "2a", 0, 0, 0], ["Ce", "2b", 0, 0.6353, 0.5], ["Pd", "2b", 0, 0.2539, 0.5], ["Cl", "4c", 0.1674, 0.4101, 0.6615], ["Cl", "4c", 0.1865, 0.7477, 0.7693], ["Cl", "4c", 0.1786, 0.0984, 0.655]], "relaxed_in": "r²SCAN+U (U = 1 eV on Ce)", "starting_structure": "a calculated one from the Alexandria database"}, "ground_state": {"method": "r²SCAN+U", "program": "dft", "energy_above_hull_meV_per_atom": 59, "band_gap_eV": 0.9, "magnetic_order": "antiferromagnetic"}, "run_times": {"this_property": ["HSE06 single point with band energies, with its SCF unconverged, 2 runs (18 atoms, 18 k-points, bands at 7 k-points, spin-polarised): 2.0 to 4.0 min each on 32 vCPUs (Intel Xeon).", "PBEsol+U single point, 2 runs (18 atoms, 6 k-points, spin-polarised): 57 s to 2.4 min each on 4 vCPUs (Intel Xeon).", "PBEsol+U search for the lowest filling of the orbitals (18 atoms, 6 k-points, spin-polarised, light settings): 2.7 min on 4 vCPUs (Intel Xeon).", "HSE06 single point with band energies (18 atoms, 18 k-points, bands at 7 k-points, spin-polarised): 12 min on 32 vCPUs (Intel Xeon).", "Together these used 10 vCPU-hours."]}}